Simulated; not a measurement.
{"property": "XPS core-level shifts at a defect", "host": "β-Si₃N₄", "formula": "Si3N4", "space_group": "P6_3/m", "defect": "Nb on a site of Si", "symbol": "Nb_Si(+1)", "charge": 1, "series": ["Core-level shifts of the host's atoms around a guest on a site of Si in β-Si₃N₄"], "method": "Every value is calculated by DFT, and not measured, in the plane-wave PAW program VASP 6.6.1. The cell has 168 sites, on a lattice from r²SCAN in our DFT code, with one mean-value k-point, a cutoff of 410 eV and the PAW files N, Nb_sv and Si_GW. The start is the lowest state of this charge in an earlier search of many sites, shapes and spins, in r²SCAN and HSE06. Its relaxation is in the meta-GGA r²SCAN, as a closed shell. That state's bonds, charges and core levels are used to choose at most three atoms, within 5.5 Å of the defect. On that structure, r²SCAN, the screened hybrid HSE06 and the GGA PBEsol give each one's binding energy as the difference of two total energies (ΔSCF), without and with a whole core hole. Its electron leaves the cell, the valence electrons relax, and the atoms and the other core electrons are held. The hole has no spin, and there is no spin–orbit coupling. Such an energy holds a constant of the PAW file, so only its shift is given, from a reference in the same supercell. Our own code aligns each cell with the perfect one by its far atoms' core levels, and takes out the potential of a charged defect's images, as Kumagai and Oba's point charges (Phys. Rev. B 89, 195205) in the crystal's calculated static permittivity. Bader charges are from critic2, with the smooth valence density summed in the whole density's basins, so they can differ from all-electron ones. The warm-ups start from neutral atoms' density, which in a charged cell draws a harmless warning from VASP's mixer (BRMIX).", "definitions": "A positive shift is to a higher binding energy. It's that between two peaks of one sample, with one Fermi level, in the limit of few defects. A defect that moves the Fermi level also moves all the peaks together, which isn't counted. A charged defect's own potential is counted, with no screening by free carriers or by a nearby defect of the other sign. The initial-state part is from the Kohn–Sham core level in the ground state, and the screening part is the rest, which is negative where the electrons screen the hole better than at the reference. The final state is the one that an SCF with a closed shell reached, and there are no satellites, widths or intensities. Few atoms lie beside a dilute defect, so a shift doesn't show that its peak could be seen. A small v is a vacancy.", "lab_check": "This method missed its lab check, whose mark was a mean miss of 25%. On 36 shifts of a host's atom with one or two known bonds changed, r²SCAN's mean miss was 0.63 eV, or 56% of the measured shifts' mean size (59% in HSE06 and 52% in PBEsol). Of the 34 that were measured at 0.3 eV or more, it gave 33 the right sign and 1 almost no shift, but it gave the smaller shift of Si–H in silicon the wrong sign. All are lines of O, C, Si, Ge or As, so no metal's line was checked, and none was measured at a lone defect in a bulk crystal. They are of the same bond at a surface, at an interface or in a film, where its strain, screening and charge differ. Our shift was too large in 13 of the 14 where our defect was charged (mostly O–H), and too small in 15 of the 22 where it was neutral. On 6 shifts between two forms of a guest, mostly in heavily doped or implanted samples, r²SCAN's mean miss was 2.55 eV (89%), with every sign right. Most of that miss is from two shifts in SiO₂ between forms of opposite charge, which it made about 2.5 times too large.", "known_error": "In our tests in r²SCAN, a cell about twice as large moved 35 shifts at 16 charged defects by a mean 0.02 eV (1.5% of their mean size) and at most 0.08, and 12 shifts at 6 neutral ones by a mean 0.04 eV (6%) and at most 0.15, at a deep defect in silicon. A cutoff of 600 eV with harder PAW files for the light elements moved 20 shifts by a mean 0.01 eV (0.7%). Like atoms' core levels in the perfect cells differ by up to 0.04 eV, and mostly by under 0.01, so a shift of under 0.1 eV means little. Searching 47 defects again, with three times the random moves, found a state that was over 0.1 eV lower at 5 of their 154 stable charges (3%), all in oxides.", "notes": ["Nb's own line isn't given, as this defect is the reference for Nb's other forms in this crystal.", "In our tests on a few gas molecules, the frozen core of this PAW file for Si made Si 2p shifts about 10% larger than all-electron ΔSCF's in PySCF with bonds to F or Cl, and about 20% with bonds to O."], "lines": [{"line": "N 1s", "atom": "N5", "which": "the N whose bonds the defect changes most, or one of several such, which is on or near a site of its own, 1.9 Å from the nearest part of the defect", "neighbours_in_r²SCAN": "2 Si at 1.75 Å and 1 Nb at 1.92 Å", "Bader_charge_in_r²SCAN_e": -1.98, "against": "the line of N on the same kind of site in the perfect crystal", "shift_eV": {"r²SCAN": 0.6, "HSE06": 0.64, "PBEsol": 0.59}, "shift_from_the_mean_line_of_all_its_sites_eV": {"r²SCAN": 0.7, "HSE06": 0.74, "PBEsol": 0.69}, "agreement_between_methods": "The three methods agree on the sign. They span 0.05 eV, or 8% of their mean size.", "parts_in_r²SCAN_eV": {"initial_state": 1.1, "screening": -0.5}, "alignment_and_images_included_in_r²SCAN_eV": 0.5, "reference_sites_in_r²SCAN": [{"is_this_atom's": true, "share": 0.75, "neighbours": "3 Si at 1.73 to 1.74 Å", "Bader_charge_e": -2.31, "shift_from_the_mean_eV": 0.1}, {"share": 0.25, "neighbours": "3 Si at 1.73 Å", "Bader_charge_e": -2.31, "shift_from_the_mean_eV": -0.3}]}, {"line": "Si 2p", "atom": "Si9", "which": "of the Si at and around the defect, the one with the largest initial-state shift, which is on or near a site of its own, 3.0 Å from the nearest part of the defect", "neighbours_in_r²SCAN": "4 N at 1.72 to 1.75 Å", "Bader_charge_in_r²SCAN_e": 3.08, "against": "the line of Si in the perfect crystal", "shift_eV": {"r²SCAN": 0.57, "HSE06": 0.58, "PBEsol": 0.55}, "agreement_between_methods": "The three methods agree on the sign. They span 0.03 eV, or 5% of their mean size.", "parts_in_r²SCAN_eV": {"initial_state": 0.63, "screening": -0.06}, "alignment_and_images_included_in_r²SCAN_eV": 0.48, "reference_sites_in_r²SCAN": [{"neighbours": "4 N at 1.73 to 1.74 Å", "Bader_charge_e": 3.08}]}], "structure_in_r²SCAN": {"shape": "One Nb lies on a 4-fold site of Si, with 4 N at 1.91 to 1.92 Å.", "largest_force_eV_per_Å": 0.02, "triplet_above_the_closed_shell_at_this_structure_and_k_point_eV": 2.83, "nearest_and_most_shifted_atoms": {"columns": "atom, x, y and z (Å from the defect's middle), Bader charge (e), and initial-state shift (eV; N 1s and Si 2p) from its own site in the perfect crystal, or for one of the defect's own atoms from its reference", "rows": ["Nb1 0.000 0.000 0.000 +2.40 –", "N2 -0.086 0.957 -1.652 -1.98 +0.75", "N3 -0.085 0.957 1.652 -1.99 +0.75", "N4 1.437 -1.264 0.000 -1.98 +0.83", "N5 -1.537 -1.155 0.001 -1.98 +1.10", "N6 2.597 1.226 -0.001 -2.30 +1.01", "Si7 -0.071 -0.104 -3.012 +3.09 +0.49", "Si8 -0.070 -0.104 3.012 +3.09 +0.49", "Si9 2.980 -0.485 -0.002 +3.08 +0.63", "Si10 -0.281 2.678 -1.507 +3.08 +0.59", "Si11 -0.280 2.678 1.510 +3.08 +0.59", "Si12 1.138 -2.967 0.005 +3.09 +0.46", "N13 -1.110 2.991 0.001 -2.31 +0.79", "Si14 -2.312 -1.646 -1.492 +3.08 +0.59", "Si15 -2.311 -1.646 1.494 +3.08 +0.59", "N16 1.308 -1.140 2.900 -2.31 +0.61"]}, "primitive_cell_Å": ["0.0000 0.0000 -2.9061", "3.8027 -6.5865 0.0000", "-7.6055 0.0000 0.0000"], "supercell_matrix": [[0, 2, 1], [0, 1, -1], [-4, -1, 0]], "nearest_image_Å": 13.2}, "run_times": ["r²SCAN relaxation in VASP, with core levels and a triplet's single point (168 atoms): 1,126 s on 16 vCPUs (AMD EPYC).", "r²SCAN relaxation of the perfect cell in VASP, with core levels and Bader charges (168 atoms): 447 s on 16 vCPUs (AMD EPYC).", "r²SCAN single point in VASP, and its Bader charges in critic2, 2 runs (168 atoms): 197 to 265 s each on 16 vCPUs (AMD EPYC).", "r²SCAN single points without a core hole and with each, in VASP, from a semilocal warm-up, 3 runs (168 atoms): 382 to 740 s each on 16 vCPUs (AMD EPYC).", "HSE06 single point without a core hole, in VASP, from a semilocal warm-up, 2 runs (168 atoms): 619 to 684 s each on 16 vCPUs (AMD EPYC, Intel Xeon).", "HSE06 single point with a core hole, in VASP, from a semilocal warm-up, 5 runs (168 atoms): 699 to 1,035 s each on 16 vCPUs (AMD EPYC, Intel Xeon).", "PBEsol single points without a core hole and with each, in VASP, from a semilocal warm-up, 3 runs (168 atoms): 148 to 371 s each on 16 vCPUs (Intel Xeon).", "PBEsol single point without a core hole, in VASP, from a semilocal warm-up (168 atoms): 168 s on 16 vCPUs (AMD EPYC)."]}